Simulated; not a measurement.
{"series": "AlN with 2n Mg on cation sites and n Ta on cation sites, in a cell of 48 formula units, as a film at -3% strain", "what_changes": "the number n", "about": "These values are gathered from the members' own records, and the series may have further members that aren't given here. A pair of members is compared in the methods that have both. The methods disagree on it if two put it in opposite orders, each by more than any stated margin, and it's otherwise too close to tell if one is within that margin. Signs are counted likewise. A percentage is null where the mean size is within the margin. Agreement between methods doesn't show that they're right.", "quantities": [{"quantity": "the wurtzite phase's gap, in eV", "methods_and_checks": ["DFT, from structures that the learned potential PET-MAD proposed. Each semilocal functional has its own relaxations, and any other method is a single point on those of r²SCAN+rVV10. A film is a bulk cell, strained from its own composition's stress-free wurtzite phase. The gap counts a defect's level. The nearest checks against measurements follow. The HSE06 gap, against AlScN, AlBN, AlYN and ZnMgO films: 12% off on 13 values (mark 10%); the changes are 39% off; 7 of 8 go the right way. This missed our marks."], "members": [{"member": "n = 0 (Al48N48)", "r²SCAN+rVV10": 5.31, "r²SCAN": 5.32, "PBEsol": 4.49, "LDA": 4.72, "HSE06": 6.08, "G₀W₀@r²SCAN": 6.89}, {"member": "n = 4 (Al36Mg8Ta4N48)", "r²SCAN+rVV10": 2.0, "r²SCAN": 2.02, "PBEsol": 1.66, "LDA": 1.64, "HSE06": 2.83}, {"member": "n = 6 (Al30Mg12Ta6N48)", "r²SCAN+rVV10": 1.71, "r²SCAN": 1.71, "PBEsol": 1.43, "LDA": 1.41, "HSE06": 2.55}], "agreement": {"margin": 0.03, "all methods": {"on_each_member's_sign": {"agree": 3, "disagree": 0}, "on_each_pair's_order": {"agree": 3, "disagree": 0}}, "r²SCAN against r²SCAN+rVV10": {"on_each_member's_sign": {"agree": 3, "disagree": 0}, "on_each_pair's_order": {"agree": 3, "disagree": 0}, "mean_difference": 0.01, "mean_absolute_difference_as_percent_of_the_mean_size": 0.3, "mean_absolute_difference_in_changes_between_members_as_percent_of_their_mean_size": 0.6}, "PBEsol against r²SCAN+rVV10": {"on_each_member's_sign": {"agree": 3, "disagree": 0}, "on_each_pair's_order": {"agree": 3, "disagree": 0}, "mean_difference": -0.48, "mean_absolute_difference_as_percent_of_the_mean_size": 16.0, "mean_absolute_difference_in_changes_between_members_as_percent_of_their_mean_size": 15.0}, "LDA against r²SCAN+rVV10": {"on_each_member's_sign": {"agree": 3, "disagree": 0}, "on_each_pair's_order": {"agree": 3, "disagree": 0}, "mean_difference": -0.417, "mean_absolute_difference_as_percent_of_the_mean_size": 13.9, "mean_absolute_difference_in_changes_between_members_as_percent_of_their_mean_size": 8.1}, "HSE06 against r²SCAN+rVV10": {"on_each_member's_sign": {"agree": 3, "disagree": 0}, "on_each_pair's_order": {"agree": 3, "disagree": 0}, "mean_difference": 0.813, "mean_absolute_difference_as_percent_of_the_mean_size": 27.1, "mean_absolute_difference_in_changes_between_members_as_percent_of_their_mean_size": 1.9}}}, {"quantity": "the barrier to uniform reversal by the layered hexagonal structure, in meV per formula unit", "methods_and_checks": ["DFT, from structures that the learned potential PET-MAD proposed. Each semilocal functional has its own relaxations, and any other method is a single point on those of r²SCAN+rVV10. A film is a bulk cell, strained from its own composition's stress-free wurtzite phase. A barrier is its top over the starting state, so it leaves out the larger climb from any lower structure on the way. Barriers have no measured values. The nearest checks against measurements follow, for r²SCAN+rVV10. The steepest slope of a uniform reversal's energy against its polarisation, in stress-free cells, against alloy films' coercive fields: 4.0 times as large on 9 values (mark 50%). This missed our marks. In clamped AlScN it's 6 times. Films switch by nuclei and moving walls. That slope's relative changes, against those of coercive fields: the changes are 39% off; 12 of 14 go the right way. This met our marks."], "members": [{"member": "n = 0 (Al48N48)", "r²SCAN+rVV10": 707.7, "r²SCAN": 707.1, "PBEsol": 664.0, "LDA": 685.1, "HSE06": 700.5, "RPA@r²SCAN": 699.9}, {"member": "n = 4 (Al36Mg8Ta4N48)", "r²SCAN+rVV10": 564.7, "r²SCAN": 566.1, "PBEsol": 526.1, "LDA": 536.3, "HSE06": 561.4}, {"member": "n = 6 (Al30Mg12Ta6N48)", "r²SCAN+rVV10": 456.7, "r²SCAN": 460.8, "PBEsol": 421.8, "LDA": 425.1, "HSE06": 455.4}], "agreement": {"margin": 2.0, "all methods": {"on_each_member's_sign": {"agree": 3, "disagree": 0}, "on_each_pair's_order": {"agree": 3, "disagree": 0}}, "r²SCAN against r²SCAN+rVV10": {"on_each_member's_sign": {"agree": 3, "disagree": 0}, "on_each_pair's_order": {"agree": 3, "disagree": 0}, "mean_difference": 1.63, "mean_absolute_difference_as_percent_of_the_mean_size": 0.4, "mean_absolute_difference_in_changes_between_members_as_percent_of_their_mean_size": 1.9}, "PBEsol against r²SCAN+rVV10": {"on_each_member's_sign": {"agree": 3, "disagree": 0}, "on_each_pair's_order": {"agree": 3, "disagree": 0}, "mean_difference": -39.1, "mean_absolute_difference_as_percent_of_the_mean_size": 6.8, "mean_absolute_difference_in_changes_between_members_as_percent_of_their_mean_size": 3.5}, "LDA against r²SCAN+rVV10": {"on_each_member's_sign": {"agree": 3, "disagree": 0}, "on_each_pair's_order": {"agree": 3, "disagree": 0}, "mean_difference": -27.5, "mean_absolute_difference_as_percent_of_the_mean_size": 4.8, "mean_absolute_difference_in_changes_between_members_as_percent_of_their_mean_size": 3.6}, "HSE06 against r²SCAN+rVV10": {"on_each_member's_sign": {"agree": 3, "disagree": 0}, "on_each_pair's_order": {"agree": 3, "disagree": 0}, "mean_difference": -3.93, "mean_absolute_difference_as_percent_of_the_mean_size": 0.7, "mean_absolute_difference_in_changes_between_members_as_percent_of_their_mean_size": 2.4}}}, {"quantity": "the barrier on the lowest free path found, in meV per formula unit", "methods_and_checks": ["DFT, from structures that the learned potential PET-MAD proposed. Each semilocal functional has its own relaxations, and any other method is a single point on those of r²SCAN+rVV10. A film is a bulk cell, strained from its own composition's stress-free wurtzite phase. A barrier is its top over the starting state, so it leaves out the larger climb from any lower structure on the way. On a free path the rows of atoms needn't reverse in step, so its barrier depends on the cell's size. The main method is r²SCAN+rVV10. The other methods have only the saddle that is highest in the main one. Barriers have no measured values. The nearest checks against measurements follow, for r²SCAN+rVV10. The steepest slope of a uniform reversal's energy against its polarisation, in stress-free cells, against alloy films' coercive fields: 4.0 times as large on 9 values (mark 50%). This missed our marks. In clamped AlScN it's 6 times. Films switch by nuclei and moving walls. That slope's relative changes, against those of coercive fields: the changes are 39% off; 12 of 14 go the right way. This met our marks."], "members": [{"member": "n = 0 (Al48N48)", "r²SCAN+rVV10": 110.5, "r²SCAN": 105.8, "PBEsol": 108.6, "LDA": 113.0, "HSE06": 106.9}, {"member": "n = 4 (Al36Mg8Ta4N48)", "r²SCAN+rVV10": 93.6, "r²SCAN": 89.0, "PBEsol": 89.9, "LDA": 94.5, "HSE06": 88.4}, {"member": "n = 6 (Al30Mg12Ta6N48)", "r²SCAN+rVV10": 75.6, "r²SCAN": 73.1, "PBEsol": 72.5, "LDA": 74.9, "HSE06": 73.2}], "agreement": {"margin": 2.0, "all methods": {"on_each_member's_sign": {"agree": 3, "disagree": 0}, "on_each_pair's_order": {"agree": 3, "disagree": 0}}, "r²SCAN against r²SCAN+rVV10": {"on_each_member's_sign": {"agree": 3, "disagree": 0}, "on_each_pair's_order": {"agree": 3, "disagree": 0}, "mean_difference": -3.93, "mean_absolute_difference_as_percent_of_the_mean_size": 4.2, "mean_absolute_difference_in_changes_between_members_as_percent_of_their_mean_size": 6.3}, "PBEsol against r²SCAN+rVV10": {"on_each_member's_sign": {"agree": 3, "disagree": 0}, "on_each_pair's_order": {"agree": 3, "disagree": 0}, "mean_difference": -2.9, "mean_absolute_difference_as_percent_of_the_mean_size": 3.1, "mean_absolute_difference_in_changes_between_members_as_percent_of_their_mean_size": 5.2}, "LDA against r²SCAN+rVV10": {"on_each_member's_sign": {"agree": 3, "disagree": 0}, "on_each_pair's_order": {"agree": 3, "disagree": 0}, "mean_difference": 0.9, "mean_absolute_difference_as_percent_of_the_mean_size": 1.5, "mean_absolute_difference_in_changes_between_members_as_percent_of_their_mean_size": 9.2}, "HSE06 against r²SCAN+rVV10": {"on_each_member's_sign": {"agree": 3, "disagree": 0}, "on_each_pair's_order": {"agree": 3, "disagree": 0}, "mean_difference": -3.73, "mean_absolute_difference_as_percent_of_the_mean_size": 4.0, "mean_absolute_difference_in_changes_between_members_as_percent_of_their_mean_size": 8.0}}}, {"quantity": "the polarisation that reverses by the layered hexagonal structure, in μC/cm²", "methods_and_checks": ["DFT, from structures that the learned potential PET-MAD proposed. Each semilocal functional has its own relaxations, and any other method is a single point on those of r²SCAN+rVV10. A film is a bulk cell, strained from its own composition's stress-free wurtzite phase. The nearest checks against measurements follow, for r²SCAN+rVV10. The polarisation, against the remanent one of AlScN, AlBN, AlYN, AlGdN, GaScN and ZnMgO films: 7% off on 15 values (mark 10%); the changes are 37% off; 6 of 6 go the right way. This met our marks."], "members": [{"member": "n = 0 (Al48N48)", "r²SCAN+rVV10": 149.8, "r²SCAN": 149.4, "PBEsol": 149.0, "LDA": 151.7}, {"member": "n = 4 (Al36Mg8Ta4N48)", "r²SCAN+rVV10": 142.6, "r²SCAN": 142.2, "PBEsol": 141.9, "LDA": 144.2}, {"member": "n = 6 (Al30Mg12Ta6N48)", "r²SCAN+rVV10": 138.4, "r²SCAN": 138.0, "PBEsol": 137.6, "LDA": 139.6}], "agreement": {"margin": 0.3, "all methods": {"on_each_member's_sign": {"agree": 3, "disagree": 0}, "on_each_pair's_order": {"agree": 3, "disagree": 0}}, "r²SCAN against r²SCAN+rVV10": {"on_each_member's_sign": {"agree": 3, "disagree": 0}, "on_each_pair's_order": {"agree": 3, "disagree": 0}, "mean_difference": -0.4, "mean_absolute_difference_as_percent_of_the_mean_size": 0.3, "mean_absolute_difference_in_changes_between_members_as_percent_of_their_mean_size": 0.0}, "PBEsol against r²SCAN+rVV10": {"on_each_member's_sign": {"agree": 3, "disagree": 0}, "on_each_pair's_order": {"agree": 3, "disagree": 0}, "mean_difference": -0.767, "mean_absolute_difference_as_percent_of_the_mean_size": 0.5, "mean_absolute_difference_in_changes_between_members_as_percent_of_their_mean_size": 0.9}, "LDA against r²SCAN+rVV10": {"on_each_member's_sign": {"agree": 3, "disagree": 0}, "on_each_pair's_order": {"agree": 3, "disagree": 0}, "mean_difference": 1.57, "mean_absolute_difference_as_percent_of_the_mean_size": 1.1, "mean_absolute_difference_in_changes_between_members_as_percent_of_their_mean_size": 6.1}}}]}